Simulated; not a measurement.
{"formula": "LaAl", "space_group": "Cmcm", "property": "relaxed structure and ground state", "method": {"name": "PBEsol", "program": "dft", "in_general": "The crystal is relaxed with density functional theory in a plane-wave PAW code, using PBEsol, a GGA functional, with spin. DFT starts from a learned potential's guess (PET-MAD or PET-OMat) where that lies near the starting structure, and from the starting structure too where the guess goes far. A few collinear magnetic orders are tried wherever a moment survives, and the relaxation keeps the starting symmetry unless such an order lowers it. All this is at 0 K, for perfectly ordered crystals, without zero-point energy, spin–orbit coupling, a Hubbard U or long-range dispersion forces."}, "structure": {"cell": {"a": 9.372, "b": 7.688, "c": 5.653}, "sites": [["La", "8g", 0.1784, 0.3343, 0.25], ["Al", "4a", 0, 0, 0], ["Al", "4c", 0, 0.6936, 0.25]], "relaxed_in": "PBEsol", "starting_structure": "a calculated one from the Materials Project", "before_relaxation": {"space_group": "Cmcm", "cell": {"a": 9.471, "b": 7.795, "c": 5.742}, "sites": [["La", "8g", 0.1774, 0.3357, 0.25], ["Al", "4a", 0, 0, 0], ["Al", "4c", 0, 0.6983, 0.25]]}}, "values": {"volume_Å3_per_atom": 25.46, "density_g_per_cm3": 5.41, "formation_energy_eV_per_atom": -0.404, "band_gap_eV": 0.0, "magnetic_order": "none"}, "notes_on_the_results": {"notes": ["Relaxed LaAl: space group Cmcm, 8 atoms in the primitive cell, 25.46 Å³ per atom, 5.41 g/cm³", "Neighbours: La has 8 Al at 3.20 to 3.56 Å and 5 La (1 at 3.34, 2 at 3.39 and 2 at 3.81 Å). Al1 has 4 Al (2 at 2.75 and 2 at 2.83 Å) and 8 La (4 at 3.38 and 4 at 3.56 Å) [icosahedron]. Al2 has 2 Al at 2.75 Å (62° apart) and 8 La (2 at 3.20, 2 at 3.23 and 4 at 3.29 Å).", "Formation energy: −0.404 eV per atom, from double hcp La (space group P6_3/mmc) and fcc Al (space group Fm-3m).", "Magnetism: no moments. No lower state came from starting with parallel spins.", "Band gap (PBEsol): none, so it is a metal. The density of states at the Fermi level, averaged over about 0.1 eV, is 0.41 per eV per atom."]}, "run_times": {"this_calculation": ["PBEsol single point, 5 runs (8 atoms): from 9 s (180 k-points, light settings) to 18 s (448 k-points) on 4 vCPUs (Intel Xeon), summing to 66 s.", "PBEsol relaxation (8 atoms, 180 k-points, 6 steps): 22 s on 4 vCPUs (Intel Xeon).", "PBEsol single point with band energies (8 atoms, 240 k-points, bands at 197 k-points): 25 s on 4 vCPUs (Intel Xeon).", "Together these used 7.5 vCPU-minutes."]}}